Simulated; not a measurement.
{"formula": "MgGa4O7", "space_group": "C2/c", "property": "point defect", "of": {"defect": "Mn on Mg's site"}, "method": {"name": "HSE06 supercell at one k-point, with the atoms held where r²SCAN left them after a search in PBEsol, and corrected for its size", "program": "VASP 6.6.1, with our DFT code for the band gap and the permittivities, and pydefect 0.10.1 for the correction", "known_error": "Twelve levels of V to Ni in five semiconductors, none an oxide or halide, lay 0.2 eV too near the valence band on average and up to 0.75."}, "notes": ["Charges from +3 to −1 were calculated, in a supercell of 96 atoms whose images lie 10.4 Å apart. There, at one mean-value k-point, away from Γ, VASP relaxed 28 defect structures with PBEsol, and then, with r²SCAN, the best at each charge that the defect held. A relaxation stops, often at its first step in the second functional, once it is predicted to gain under 4 meV more in the first or 8 meV in the second, and that gain is counted. One that runs out of steps may have up to 50 meV left. The size correction (after Kumagai and Oba) uses a static permittivity of 6 to 26 by axis.", "VASP then ran HSE06 on four of the defect's structures and on the perfect cell, with the atoms held. Those are the states that were stable in r²SCAN or might become so, with any other spin that lay lowest in PBEsol but that neither of the two could hold, and the hybrid hasn't tested any other charge. The valence-band top is the perfect cell's highest level, moved by r²SCAN's step from its k-point to the true top, and the gap of 4.5 eV is HSE06's by our DFT code.", "Only the nearest neighbours are listed, so longer bonds may be left out.", "The remaining notes are on the crystal's structure and ground state.", "The gap in r²SCAN is typically 20 to 30% too narrow, by our tests."], "caution": "Some of these results are doubtful; see the notes after them.", "structure": {"cell": {"a": 12.581, "b": 8.856, "c": 5.471, "beta": 104.97}, "sites": [["Mg", "4e", 0, 0.2194, 0.25], ["Ga", "8f", 0.1212, 0.4359, 0.7133], ["Ga", "8f", 0.1465, 0.0836, 0.8319], ["O", "4e", 0, 0.4541, 0.25], ["O", "8f", 0.1014, 0.2414, 0.6141], ["O", "8f", 0.1053, 0.0849, 0.1302], ["O", "8f", 0.1994, 0.4364, 0.0553]], "relaxed_in": "r²SCAN", "starting_structure": "a guess, made by putting other elements into another crystal's structure, and relaxing or resizing it with learned potentials"}, "values": {"host_band_gap_eV": 4.5, "stable_charges": [2, 1, 0], "transition_levels": [{"charges": "+2/+1", "above_valence_band_eV": 0.05, "below_conduction_band_eV": 4.46}, {"charges": "+1/0", "above_valence_band_eV": 2.32, "below_conduction_band_eV": 2.18}]}, "ground_state": {"method": "r²SCAN", "program": "our DFT code", "energy_above_hull_meV_per_atom": 41, "magnetic_order": "none"}, "notes_on_the_results": {"notes": ["As the Fermi level rises through the gap, the defect's charge goes from +2 to +1, then 0. (+2/+1) lies 0.05 eV above the valence-band top and 4.46 eV below the conduction-band bottom. (+1/0) lies 2.32 eV above the valence-band top and 2.18 eV below the conduction-band bottom. No negative state was found to be stable in the gap.", "Counting from the valence-band top, the study from r²SCAN's energies, in the same gap, has (+2/+1) at 0.72 eV; (+1/0) at 2.73 eV.", "At a charge of +2, with three unpaired electrons and 95% of the atoms' spin on one Mn, it has 5 O at 1.85 to 1.93 Å, where Mg had 5 O at 2.01 to 2.08 Å. At a charge of +1, with four unpaired electrons and 96% of the atoms' spin on one Mn, it has 5 O at 1.95 to 2.00 Å, where Mg had 5 O at 2.01 to 2.08 Å. At a charge of 0, with five unpaired electrons and 96% of the atoms' spin on one Mn, it has 5 O at 2.07 to 2.14 Å, where Mg had 5 O at 2.01 to 2.08 Å.", "In HSE06 some of the charge is in a band at a charge of −1, so that state is left out.", "At a charge of +3 and 0 at least one starting structure didn't settle, or rearranged the whole cell, and is left out. Where Mn has a partly filled d or f shell, its levels are less sure, since its structures and spins come from semilocal functionals, and a hybrid too can misplace such a shell. That near the valence-band top, and at so high a charge, (+2/+1) may not lie in the gap at all, given the error of the correction for the cell's size.", "In the study in r²SCAN, the last hole at a charge of +2 is bound hardly more deeply, if at all, than one that traps itself in the perfect crystal, which gains 0.90 eV with its self-interaction avoided. So it may belong or pass to the host, and that charge may not be stable. HSE06 often makes so wide a gap too narrow, by a few tenths of an eV or, in the widest, by over 2 eV, so levels may lie further from one edge or both than is given, and one just inside the true gap may be missed."]}, "run_times": {"this_property": ["Our DFT code, r²SCAN single point (24 atoms, 36 k-points): 10 s on 4 vCPUs (Intel Xeon).", "Our DFT code, HSE06 single point with band energies (24 atoms, 30 k-points, bands at 2 k-points): 93 s on 16 vCPUs (Intel Xeon).", "Our DFT code, r²SCAN single point with band energies (24 atoms, 64 k-points, bands at 4 k-points): 21 s on 4 vCPUs (Intel Xeon).", "Our DFT code, r²SCAN DFPT Γ-point phonons, permittivity and Born charges with their ground state (24 atoms, 36 k-points, further k-points of its own for the field's response): 65 s on 16 vCPUs (AMD EPYC).", "pydefect, finite-size charge corrections, 32 runs: 2 to 4 s each on 4 vCPUs, summing to 92 s.", "Its runs, timed or not, include those on the perfect crystal, and the semilocal search for the defect's structures."]}}